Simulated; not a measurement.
{"formula": "NiIrAu", "space_group": "P4/nmm", "property": "plasma frequency and Fermi velocity", "method": {"name": "r²SCAN", "program": "The DFT code and BoltzTraP2 26.3.1", "known_error": "In our tests on 28 metals, its plasma frequencies missed the measured ones by 13% in the median and were mostly too high, most of all in the magnets Fe and FeSn, at 1.7 and 2.6 times the measured."}, "notes": ["BoltzTraP2 interpolated the bands from 338 irreducible k-points. The sums over the Fermi surface are at 300 K, without spin–orbit coupling. The plasma frequency is Drude's, unscreened. All electrons are taken to have one mean free path λ, which isn't calculated. Correlations that make electrons heavier are left out.", "These are the figures of the magnetic order that is given, and can change much with that order.", "The remaining notes are on the crystal's structure and ground state.", "r²SCAN can give a metal moments that are too large, or that the real one lacks, and can choose the wrong order."], "structure": {"origin_choice": 2, "cell": {"a": 2.735, "c": 11.349}, "sites": [["Ni", "2c", 0.25, 0.25, 0.2316], ["Ir", "2c", 0.25, 0.25, 0.9173], ["Au", "2c", 0.25, 0.25, 0.6015]], "relaxed_in": "r²SCAN", "starting_structure": "a calculated one from the Alexandria database"}, "values": {"plasma_frequency_eV": 5.0, "rms_fermi_velocity_1e5_m_per_s": 4.2, "resistivity_times_mean_free_path_1e-16_ohm_m2": 9.28, "lowest_plasma_frequency_eV": 3.84, "highest_plasma_frequency_eV": 5.48, "resistivity_times_mean_free_path_along_best_axis_1e-16_ohm_m2": 7.39, "resistivity_times_mean_free_path_along_worst_axis_1e-16_ohm_m2": 19.0}, "ground_state": {"method": "r²SCAN", "program": "dft", "energy_above_hull_meV_per_atom": 68, "magnetic_order": "antiferromagnetic"}, "notes_on_the_results": {"notes": ["The plasma frequency is 5.48 eV in the ab plane and 3.84 along c, with a root mean square of 5.00. On their own k-mesh, these sums have 0.77 states per eV and atom at the Fermi level.", "The resistivity times λ is 7.39 × 10⁻¹⁶ Ω m² in the ab plane and 19.0 along c, with a harmonic mean of 9.28."]}, "run_times": {"this_property": ["r²SCAN single point with band energies, 5 runs (12 atoms, 648 k-points, spin-polarised): from 24 s (bands at 72 k-points) to 62 s (bands at 320 k-points) on 16 vCPUs (AMD EPYC), summing to 3.8 min.", "BoltzTraP2, band interpolation and Boltzmann transport, 3 runs (12 atoms, 38 bands): from 9 s (72 irreducible k-points) to 12 s (135 irreducible k-points) on 4 vCPUs (AMD EPYC), summing to 32 s.", "Together these used 63 vCPU-minutes."]}}